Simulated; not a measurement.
{"formula": "Sr3Nb2O7", "space_group": "I4/mmm", "property": "shifts of the vibrations at Γ with pressure", "method": {"name": "harmonic modes at Γ, from force constants by perturbation theory in r²SCAN, in cells with 2% less and more volume, with the shape and atoms relaxed", "program": "The DFT code, with our own scripts for the modes and their slopes", "known_error": "In our only test on a metal, Sb, the slope was nearly twice the measured one, while in 14 insulators without moments, half of 62 measured slopes, all under 10 cm⁻¹ per GPa, were met within 0.4."}, "notes": ["A Grüneisen parameter is −d ln ν/d ln V, and a slope is that times the frequency over the bulk modulus, both at zero pressure and 0 K.", "In our tests, two codes' Grüneisen parameters differed by up to 0.15 for lines above 170 cm⁻¹, and mostly by up to 0.4 for those from 90 to 150, and none under 90 was compared. For a line near 90 cm⁻¹ that pressure softens fast, they were −5.9 and −4.4.", "In our tests on 20 non-magnetic metals in r²SCAN, 1.5 times the k-points along each axis changed the highest line's Grüneisen parameter by 3% or less in 18, and by 10 and 14% in the other two.", "The k-points can move a metal's low modes far: in our tests a denser mesh raised one by half in one metal, and made a large imaginary one real in another.", "Wavevectors q are in the reciprocal axes of the conventional cell."], "caution": "Some of these results are doubtful; see the notes after them.", "values": {"highest_mode_slope_cm-1_per_GPa": 9.2, "highest_mode_gruneisen_parameter": 2.34, "least_gruneisen_parameter_of_modes_from_50_cm-1": 0.33, "modes": [{"frequency_cm-1": 77, "symmetry": "Eu", "allowed_in": "infrared", "gruneisen_parameter": 4.0, "slope_cm-1_per_GPa": 2.0, "kinetic_energy_and_motion": "Sr 99%"}, {"frequency_cm-1": 77, "symmetry": "Eg", "allowed_in": "Raman", "gruneisen_parameter": 1.9, "slope_cm-1_per_GPa": 0.9, "kinetic_energy_and_motion": "Sr 73%, Nb 19%"}, {"frequency_cm-1": 109, "symmetry": "Eu", "allowed_in": "infrared", "gruneisen_parameter": 3.8, "slope_cm-1_per_GPa": 2.6, "kinetic_energy_and_motion": "Sr 50%, O 29%, Nb 20%"}, {"frequency_cm-1": 118, "symmetry": "Eg", "allowed_in": "Raman", "gruneisen_parameter": 3.1, "slope_cm-1_per_GPa": 2.3, "kinetic_energy_and_motion": "Nb 43%, O 37%, Sr 19%"}, {"frequency_cm-1": 128, "symmetry": "A2u", "allowed_in": "infrared", "gruneisen_parameter": 2.4, "slope_cm-1_per_GPa": 1.9, "kinetic_energy_and_motion": "Sr 84%"}, {"frequency_cm-1": 172, "symmetry": "A2u", "allowed_in": "infrared", "gruneisen_parameter": 2.72, "slope_cm-1_per_GPa": 3.0, "kinetic_energy_and_motion": "Sr 68%, Nb 21%"}, {"frequency_cm-1": 184, "symmetry": "A1g", "allowed_in": "Raman", "gruneisen_parameter": 2.55, "slope_cm-1_per_GPa": 3.0, "kinetic_energy_and_motion": "Sr 94%"}, {"frequency_cm-1": 195, "symmetry": "Eu", "allowed_in": "infrared", "gruneisen_parameter": 0.33, "slope_cm-1_per_GPa": 0.4, "kinetic_energy_and_motion": "O 86%"}, {"frequency_cm-1": 200, "symmetry": "A1g", "allowed_in": "Raman", "gruneisen_parameter": 2.02, "slope_cm-1_per_GPa": 2.6, "kinetic_energy_and_motion": "Nb 68%, O 27%"}, {"frequency_cm-1": 224, "symmetry": "Eg", "allowed_in": "Raman", "gruneisen_parameter": 0.37, "slope_cm-1_per_GPa": 0.5, "kinetic_energy_and_motion": "O 83%"}, {"frequency_cm-1": 313, "symmetry": "Eu", "allowed_in": "infrared", "gruneisen_parameter": 0.55, "slope_cm-1_per_GPa": 1.1, "kinetic_energy_and_motion": "O 100%"}, {"frequency_cm-1": 328, "symmetry": "B2u", "allowed_in": "neither Raman nor infrared", "gruneisen_parameter": 0.49, "slope_cm-1_per_GPa": 1.0, "kinetic_energy_and_motion": "O 100%"}, {"frequency_cm-1": 335, "symmetry": "B1g", "allowed_in": "Raman", "gruneisen_parameter": 0.51, "slope_cm-1_per_GPa": 1.1, "kinetic_energy_and_motion": "O 100%"}, {"frequency_cm-1": 358, "symmetry": "Eg", "allowed_in": "Raman", "gruneisen_parameter": 0.61, "slope_cm-1_per_GPa": 1.4, "kinetic_energy_and_motion": "O 79%, Nb 21%"}, {"frequency_cm-1": 367, "symmetry": "Eu", "allowed_in": "infrared", "gruneisen_parameter": 0.62, "slope_cm-1_per_GPa": 1.5, "kinetic_energy_and_motion": "O 71%, Nb 29%"}, {"frequency_cm-1": 399, "symmetry": "A2u", "allowed_in": "infrared", "gruneisen_parameter": 0.86, "slope_cm-1_per_GPa": 2.2, "kinetic_energy_and_motion": "O 65%, Nb 34%"}, {"frequency_cm-1": 458, "symmetry": "A2u", "allowed_in": "infrared", "gruneisen_parameter": 2.16, "slope_cm-1_per_GPa": 6.3, "kinetic_energy_and_motion": "O 98%; stretches Nb–O"}, {"frequency_cm-1": 471, "symmetry": "A1g", "allowed_in": "Raman", "gruneisen_parameter": 0.51, "slope_cm-1_per_GPa": 1.5, "kinetic_energy_and_motion": "O 80%, Nb 20%"}, {"frequency_cm-1": 594, "symmetry": "A1g", "allowed_in": "Raman", "gruneisen_parameter": 1.33, "slope_cm-1_per_GPa": 5.0, "kinetic_energy_and_motion": "O 89%; stretches Nb–O"}, {"frequency_cm-1": 599, "symmetry": "A2u", "allowed_in": "infrared", "gruneisen_parameter": 2.1, "slope_cm-1_per_GPa": 8.0, "kinetic_energy_and_motion": "O 97%; stretches Nb–O"}, {"frequency_cm-1": 611, "symmetry": "Eg", "allowed_in": "Raman", "gruneisen_parameter": 2.43, "slope_cm-1_per_GPa": 9.4, "kinetic_energy_and_motion": "O 93%; stretches Nb–O"}, {"frequency_cm-1": 621, "symmetry": "Eu", "allowed_in": "infrared", "gruneisen_parameter": 2.34, "slope_cm-1_per_GPa": 9.2, "kinetic_energy_and_motion": "O 94%; stretches Nb–O"}], "bulk_modulus_GPa": 157, "percent_change_of_axes_for_1_percent_of_volume": {"a": 0.32, "c": 0.36}}, "structure": {"cell": {"a": 4.022, "c": 20.754}, "sites": [["Sr", "2a", 0, 0, 0], ["Sr", "4e", 0, 0, 0.1862], ["Nb", "4e", 0, 0, 0.4024], ["O", "2b", 0, 0, 0.5], ["O", "4e", 0, 0, 0.3027], ["O", "8g", 0, 0.5, 0.0969]], "relaxed_in": "r²SCAN", "starting_structure": "a calculated one, made by putting other elements into a structure from the Materials Project or the Crystallography Open Database and relaxing it with the learned potential PET-OMat"}, "ground_state": {"method": "r²SCAN", "program": "dft", "energy_above_hull_meV_per_atom": 12, "magnetic_order": "none"}, "notes_on_the_results": {"notes": ["If it's really a metal, free electrons largely hide the infrared lines.", "Its harmonic spectrum, by frozen waves, has a mode of 58i cm⁻¹ at q = (1/2, 1/2, 0), so the crystal may distort at 0 K, and all of this is for the undistorted structure."]}, "run_times": {"this_property": ["r²SCAN relaxation in a fixed cell, 5 runs (12 atoms, 576 k-points): from 12 s (4 steps) to 24 s (5 steps) on 16 vCPUs, summing to 73 s.", "r²SCAN DFPT Γ-point phonons with their ground state, 3 runs (12 atoms, 576 k-points): 20 to 24 min each on 16 vCPUs (AMD EPYC), summing to 64 min.", "Together these used 17 vCPU-hours."]}}